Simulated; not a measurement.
{"material": "amorphous SiO₂/largely crystalline HfO₂ with an oxide layer of 75% Mg and 25% Zr", "family": "dipole layers between amorphous silica and largely crystalline hafnia", "design": {"dopant": "Zr", "codopant": "Mg", "share": 75}, "added_cations_1e14_per_cm2": {"Mg": 5.44, "Zr": 1.81}, "method": "Learned potentials made this structure. NEP89 quenched the two films, and PET-MAD relaxed them, and then, with every mass set to 25 u, melted the middle of the stack at 5000 K, held it at 3200 K for 4.5 ps, cooled it to 1400 K in 9 ps and then to 100 K, and relaxed it. r²SCAN at 500 eV (PAW, Γ point, dipole correction) then relaxed it for up to 12 steps, towards 0.12 eV/Å. Atoms tagged 0 stayed where the potentials put them, and those tagged 2 moved as one body. The undoped stacks' and crystalline oxides' values were calculated beforehand in the DFT code, with the same PAW files. A threshold shift is the vacuum step of a blank, which is the same stack with a layer of HfO₂, less this stack's.", "check_against_measurements": "This method missed its check: for six elements, differences between mean shifts were 0.32 V off, where 0.25 was allowed and predicting no change gives 0.44. That supports a large change's direction, and not its size. The other quantities are unchecked. No measured shift was compared for Zr.", "limits": "There is no silicon channel, gate metal or fixed charge, and the layer was put at the interface by hand. The potentials have no explicit long-range electrostatics. PET-MAD's energies favour large dipoles more than r²SCAN's do, so it probably exaggerates differences between layers. The slab's free faces can set its gap. The melt's height is fixed by an assumed volume for each oxide, which the added thickness mostly repeats.", "note": "This is one small glass. Its step scatters from glass to glass by 0.6 to 1.2 V, depending on the layer, so only the mean of many is a prediction. A state's shares are as the DFT code divides it among the atoms, and another division would give other shares.", "zero_of_the_shifts": "The blank only adds HfO₂ to HfO₂, which should shift nothing, yet its vacuum step lies 0.26 ± 0.05 V from that of the stack with no layer, for an unknown cause. So the zero of these shifts is unsure by about that much, and those from the blank were mostly more negative than the measured ones. This layer's mean shift is negative from the blank and positive from the stack with no layer, so the calculation doesn't show which way it moves a threshold.", "threshold_shift_of_all_cells_V": {"mean": -0.155, "standard_error": 0.074, "cells": 128, "mean_from_the_stack_with_no_layer": 0.11}, "r2SCAN": {"vacuum_step_hafnia_less_silica_eV": -1.504, "slab_gap_eV": 4.196, "highest_filled_state_shares": {"O": 0.94, "Si": 0.04, "Hf": 0.0, "Mg": 0.02, "Zr": 0.0}, "lowest_empty_state_shares": {"O": 0.41, "Si": 0.0, "Hf": 0.56, "Mg": 0.01, "Zr": 0.02}, "threshold_shift_V": -0.358, "largest_force_left_eV_per_angstrom": 0.246, "dopants": {"Mg": {"effective_coordination_number": 3.92, "oxygen_bond_angstrom": 1.994, "share_of_its_oxygens_on_Si": 0.31, "share_of_its_oxygens_on_Hf": 0.56}, "Zr": {"effective_coordination_number": 4.59, "oxygen_bond_angstrom": 2.044, "share_of_its_oxygens_on_Si": 0.55, "share_of_its_oxygens_on_Hf": 0.36}}, "Si_O_Si_bridges": 41, "oxygens_on_one_Si": 14, "O_O_bonds": 0}, "structure_from_the_learned_potentials": {"cell_angstrom": [10.5, 10.5, 28.0], "elements": "O O O O Si O Si O O O O O Si O O Si Si Si O Si Si O O O Si O Si O O Si O O O Si O O O O O Si Si O O Si O O O O O Si Si O O O O O O Si Si O Si O O O Si Si O O Si O O Si O Hf Hf O O O O O O O O O O O O Hf O O Hf Hf O O O Hf Hf O O Hf O Hf Hf O Hf Hf Hf Hf O O Hf O Hf O O O O O O O O O O Hf O O O O Hf Hf Hf Hf O O O O Hf O Hf O O Hf O O Mg O Mg O O Mg O Zr Mg O O O O Mg Zr O O Mg", "tags": "010011110010000101000110111100010010000011101100100010111111000110101101212112222211122112221222111211121121112222121111211121222112122222212111111111111111111111", "positions_angstrom": [[7.958, 3.794, 7.595], [6.02, 8.423, 10.01], [5.118, 6.359, 5.295], [9.864, 5.05, 6.044], [2.913, 9.651, 9.556], [0.81, 2.867, 9.687], [3.582, 5.048, 10.462], [6.628, 6.94, 12.216], [9.252, 0.925, 7.746], [0.346, 1.408, 5.613], [5.045, 5.863, 10.35], [6.62, 9.999, 7.608], [1.799, 3.466, 8.557], [5.679, 4.941, 7.383], [5.818, 0.955, 5.436], [0.937, 6.468, 11.278], [1.825, 1.175, 6.291], [6.31, 6.918, 10.608], [1.164, 7.209, 6.501], [4.845, 2.131, 5.986], [5.746, 4.946, 5.751], [6.577, 3.242, 9.661], [5.638, 1.674, 11.604], [1.703, 10.051, 6.296], [0.864, 1.39, 10.401], [2.042, 9.958, 12.916], [7.041, 7.209, 13.773], [8.016, 2.066, 11.853], [5.318, 7.782, 7.624], [0.31, 5.913, 7.075], [3.46, 8.271, 5.95], [3.559, 4.092, 11.818], [8.858, 8.914, 8.775], [5.643, 9.071, 8.558], [3.107, 8.782, 10.9], [2.117, 8.838, 8.375], [7.311, 4.863, 5.286], [4.976, 3.59, 5.234], [1.847, 2.175, 7.579], [2.095, 8.552, 6.776], [9.112, 7.356, 9.32], [5.64, 1.425, 14.356], [7.494, 0.674, 9.752], [9.296, 1.217, 6.116], [9.985, 7.841, 15.532], [3.225, 3.993, 9.227], [4.357, 10.012, 8.875], [9.771, 6.56, 8.101], [7.729, 6.608, 9.819], [6.4, 3.652, 8.067], [5.002, 7.804, 6.024], [8.697, 2.614, 5.54], [10.241, 7.208, 10.459], [8.28, 0.032, 5.567], [10.06, 0.436, 10.127], [7.533, 8.773, 13.938], [2.345, 6.119, 10.467], [8.872, 0.06, 9.071], [2.328, 0.468, 14.13], [0.506, 5.073, 11.924], [6.719, 10.214, 5.971], [3.318, 1.574, 5.713], [5.481, 2.404, 7.496], [0.838, 1.821, 11.945], [9.156, 6.441, 15.672], [8.514, 4.124, 6.098], [2.163, 0.544, 9.919], [6.064, 8.851, 5.347], [6.953, 1.963, 10.63], [3.625, 7.726, 13.381], [1.253, 4.799, 7.808], [2.6, 8.489, 12.451], [6.313, 2.56, 20.942], [6.221, 7.83, 17.412], [7.778, 2.557, 22.335], [3.576, 10.342, 14.928], [7.59, 9.341, 16.759], [1.06, 6.06, 20.945], [1.06, 9.564, 20.942], [1.063, 2.563, 20.952], [9.036, 9.573, 20.744], [3.824, 7.814, 22.701], [4.934, 9.541, 17.174], [10.301, 4.471, 19.161], [7.879, 3.72, 15.793], [6.63, 4.306, 22.764], [3.787, 9.574, 20.746], [1.198, 0.69, 17.191], [3.086, 1.725, 16.751], [3.822, 4.312, 22.712], [5.2, 7.808, 21.235], [7.783, 6.057, 22.334], [1.034, 0.637, 15.086], [1.385, 7.813, 22.754], [9.038, 2.561, 20.753], [5.194, 0.81, 21.234], [3.456, 2.515, 18.648], [2.88, 1.975, 13.599], [5.94, 6.781, 14.913], [10.444, 0.813, 21.237], [5.102, 1.172, 19.041], [6.446, 2.687, 18.576], [3.407, 9.326, 18.655], [6.636, 7.808, 22.76], [3.614, 5.981, 18.452], [4.644, 2.757, 13.048], [7.783, 9.562, 22.331], [9.484, 2.661, 18.639], [10.304, 0.794, 19.122], [2.433, 0.773, 18.944], [2.532, 6.06, 22.331], [6.31, 9.559, 20.945], [2.531, 2.561, 22.339], [9.07, 4.312, 22.708], [2.521, 4.227, 18.181], [1.379, 0.81, 22.763], [2.022, 9.391, 17.187], [5.306, 5.948, 17.265], [2.446, 7.592, 18.938], [7.615, 7.863, 18.862], [9.07, 0.81, 22.709], [10.117, 7.796, 18.791], [4.97, 4.077, 19.18], [8.983, 6.028, 18.606], [6.627, 0.81, 22.76], [0.075, 2.531, 16.984], [3.821, 0.813, 22.708], [1.382, 4.314, 22.766], [10.448, 7.813, 21.232], [4.765, 0.814, 16.085], [8.792, 9.636, 18.556], [10.446, 4.31, 21.24], [8.709, 0.862, 14.301], [9.037, 6.063, 20.748], [9.075, 7.814, 22.701], [3.79, 6.058, 20.748], [2.532, 9.565, 22.329], [3.788, 2.565, 20.753], [5.195, 4.306, 21.239], [10.331, 3.217, 13.985], [6.311, 6.056, 20.949], [6.276, 4.712, 15.81], [4.949, 7.803, 19.051], [7.881, 4.111, 18.606], [1.142, 7.65, 17.314], [1.25, 7.578, 12.398], [7.037, 0.82, 13.187], [10.194, 5.606, 16.656], [2.643, 6.407, 16.649], [3.483, 6.37, 14.74], [7.889, 6.427, 16.78], [1.434, 3.746, 13.076], [1.523, 4.679, 16.436], [2.242, 4.743, 14.564], [9.927, 10.122, 16.973], [5.227, 4.212, 14.219], [8.358, 6.24, 14.248], [9.321, 2.548, 15.42], [8.928, 9.589, 15.265], [7.897, 1.275, 18.377], [5.477, 2.838, 16.861], [9.645, 1.842, 12.794]]}, "structure_after_r2SCAN": {"cell_angstrom": [10.5, 10.5, 28.0], "elements": "O O O O Si O Si O O O O O Si O O Si Si Si O Si Si O O O Si O Si O O Si O O O Si O O O O O Si Si O O Si O O O O O Si Si O O O O O O Si Si O Si O O O Si Si O O Si O O Si O Hf Hf O O O O O O O O O O O O Hf O O Hf Hf O O O Hf Hf O O Hf O Hf Hf O Hf Hf Hf Hf O O Hf O Hf O O O O O O O O O O Hf O O O O Hf Hf Hf Hf O O O O Hf O Hf O O Hf O O Mg O Mg O O Mg O Zr Mg O O O O Mg Zr O O Mg", "tags": "010011110010000101000110111100010010000011101100100010111111000110101101212112222211122112221222111211121121112222121111211121222112122222212111111111111111111111", "positions_angstrom": [[7.958, 3.794, 7.595], [6.072, 8.467, 9.992], [5.118, 6.359, 5.295], [9.864, 5.05, 6.044], [2.912, 9.67, 9.537], [0.823, 2.859, 9.693], [3.586, 5.133, 10.369], [6.73, 7.09, 12.127], [9.252, 0.925, 7.746], [0.346, 1.408, 5.613], [5.076, 5.915, 10.308], [6.62, 9.999, 7.608], [1.799, 3.466, 8.557], [5.679, 4.941, 7.383], [5.818, 0.955, 5.436], [0.998, 6.518, 11.162], [1.825, 1.175, 6.291], [6.35, 6.957, 10.549], [1.164, 7.209, 6.501], [4.845, 2.131, 5.986], [5.746, 4.946, 5.751], [6.594, 3.296, 9.646], [5.375, 1.758, 11.306], [1.703, 10.051, 6.296], [0.822, 1.383, 10.416], [2.006, 10.018, 12.74], [7.339, 7.577, 13.552], [7.783, 2.019, 11.841], [5.318, 7.782, 7.624], [0.31, 5.913, 7.075], [3.46, 8.271, 5.95], [3.51, 4.25, 11.755], [8.858, 8.914, 8.775], [5.643, 9.071, 8.558], [3.176, 8.782, 10.849], [2.117, 8.838, 8.375], [7.311, 4.863, 5.286], [4.976, 3.59, 5.234], [1.847, 2.175, 7.579], [2.095, 8.552, 6.776], [9.13, 7.375, 9.308], [5.716, 1.577, 14.108], [7.445, 0.673, 9.703], [9.296, 1.217, 6.116], [10.257, 8.051, 15.313], [3.238, 4.014, 9.187], [4.357, 10.012, 8.875], [9.771, 6.56, 8.101], [7.754, 6.606, 9.77], [6.4, 3.652, 8.067], [5.002, 7.804, 6.024], [8.697, 2.614, 5.54], [10.274, 7.318, 10.446], [8.28, 0.032, 5.567], [10.01, 0.452, 10.128], [7.862, 9.138, 13.574], [2.374, 6.226, 10.287], [8.84, 0.06, 9.057], [2.311, 0.602, 13.89], [0.577, 5.087, 11.722], [6.719, 10.214, 5.971], [3.318, 1.574, 5.713], [5.481, 2.404, 7.496], [0.713, 1.849, 11.955], [9.37, 6.701, 15.426], [8.514, 4.124, 6.098], [2.124, 0.532, 9.942], [6.064, 8.851, 5.347], [6.814, 1.94, 10.546], [3.693, 7.92, 13.396], [1.253, 4.799, 7.808], [2.659, 8.558, 12.386], [6.728, 2.907, 20.61], [6.478, 8.131, 16.979], [8.192, 2.905, 22.003], [3.59, 10.555, 14.687], [7.935, 9.558, 16.426], [1.474, 6.407, 20.614], [1.475, 9.912, 20.61], [1.477, 2.91, 20.62], [9.45, 9.92, 20.413], [4.239, 8.161, 22.369], [5.196, 9.844, 16.818], [10.675, 4.822, 18.809], [7.717, 3.816, 16.022], [7.045, 4.653, 22.432], [4.202, 9.922, 20.414], [1.46, 0.998, 17.049], [3.116, 2.073, 16.402], [4.237, 4.659, 22.38], [5.615, 8.156, 20.904], [8.197, 6.404, 22.002], [0.994, 0.7, 14.843], [1.8, 8.16, 22.422], [9.453, 2.908, 20.421], [5.609, 1.158, 20.902], [3.892, 2.85, 18.279], [2.883, 2.112, 13.375], [6.306, 7.266, 14.774], [10.859, 1.16, 20.905], [5.561, 1.565, 18.678], [6.813, 3.113, 17.962], [3.736, 9.62, 18.372], [7.05, 8.155, 22.428], [3.839, 6.283, 18.206], [4.691, 2.879, 12.825], [8.197, 9.909, 21.999], [9.806, 2.99, 18.383], [10.752, 1.225, 18.819], [2.886, 1.064, 18.644], [2.947, 6.407, 21.999], [6.724, 9.907, 20.614], [2.946, 2.909, 22.008], [9.484, 4.659, 22.376], [2.814, 4.51, 18.052], [1.793, 1.157, 22.432], [2.315, 9.712, 16.943], [5.37, 6.254, 16.824], [2.737, 7.933, 18.724], [7.857, 8.104, 18.538], [9.484, 1.157, 22.378], [10.392, 8.129, 18.528], [5.375, 4.448, 18.832], [9.207, 6.248, 18.323], [7.042, 1.158, 22.428], [0.333, 2.868, 16.664], [4.235, 1.16, 22.376], [1.796, 4.661, 22.434], [10.862, 8.16, 20.901], [4.793, 1.075, 15.794], [9.029, 9.754, 18.303], [10.861, 4.657, 20.908], [8.764, 1.168, 14.268], [9.452, 6.41, 20.417], [9.489, 8.161, 22.37], [4.204, 6.405, 20.416], [2.946, 9.912, 21.998], [4.202, 2.912, 20.422], [5.609, 4.654, 20.908], [10.166, 3.539, 13.816], [6.726, 6.403, 20.617], [6.343, 5.114, 15.448], [5.264, 8.096, 18.677], [8.201, 4.493, 18.51], [1.382, 8.019, 17.142], [1.386, 7.524, 12.367], [7.165, 0.63, 13.225], [10.276, 5.732, 16.37], [2.625, 6.613, 16.509], [3.106, 6.566, 14.6], [8.086, 6.679, 16.503], [1.402, 3.816, 13.002], [1.566, 4.764, 16.425], [2.2, 4.821, 14.479], [10.237, 10.319, 16.835], [5.47, 4.406, 13.877], [8.585, 6.508, 13.99], [9.28, 2.858, 15.344], [9.43, 9.948, 15.051], [8.274, 1.7, 17.956], [5.318, 3.146, 16.581], [9.466, 2.168, 12.667]]}, "run_times": ["melt and quench of 2 cells with the learned potential PET-MAD, 64 runs (162 atoms): 2,016 to 4,498 s each on 4 vCPUs (AMD EPYC, Intel Xeon).", "r²SCAN relaxation, 128 runs (162 atoms): 100 to 1,011 s each on 16 vCPUs (AMD EPYC, Intel Xeon).", "HSE06 single point, 4 runs (162 atoms): 415 to 846 s each on 16 vCPUs (AMD EPYC, Intel Xeon)."]}